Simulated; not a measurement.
{"fragment": "SiH3Cl", "formula": "SiH3Cl", "covered_by": "dmap*, 4 in the cell, or 2.6 a nm²", "abbreviations": {"dmap": "1-dimethylamino-2-propoxide, C5H12NO"}, "face": "NiSi₂(111)", "about": "Part of a network of reactions for the thermal atomic layer deposition of NiSi2 on itself. The slab was cut from the crystal at rev-vdW-DF2's lattice (a = 5.437 Å), and is 10.9 Å thick, with its lowest 50% of atoms held and Si outermost. In rev-vdW-DF2 it had the lowest surface energy of 18 endings of 9 low-index faces that aren't polar, each in its smallest cell, at chemical potentials midway between those of the film's equilibria with its two neighbouring solids. In rev-vdW-DF2's tests of this slab with Cl, CO and an adatom, a finer k-mesh than the energies' moved an energy of adsorption by up to 0.02 eV (2.5%), a wider cell (where the site was the same) by 0.009 eV (1.1%), and more held layers by 0.01 eV (1.2%), where the percentages are of those energies' mean size.", "method": "Plane-wave PAW DFT in our DFT code. rev-vdW-DF2 made the structures and vibrations, from starts that learned potentials proposed, and r²SCAN+rVV10, optB88-vdW and RPBE are single points on those structures. optB88-vdW is close kin to rev-vdW-DF2, so their agreement shows little. RPBE has no dispersion, so it binds large fragments too weakly, to the slab and to each other. A star marks what is adsorbed. Energies are electronic, with no zero-point energy unless they say so. PET-MAD ran with D3 dispersion. The slab is Ni48Si96, with its lowest 72 atoms held, in a cell of 1.54 nm² by 32.5 Å, with a dipole correction. Its k-mesh is 2×2 shifted for structures and 2×2 shifted for energies, which are extrapolated from a Gaussian smearing of 0.2 eV. Each energy had a search for lower electronic states. rev-vdW-DF2's also tested for a magnet, and the other methods have spin only where it found one. In a bond or a structure the slab's atoms are marked (s) and the layer's (l), and z is from the slab's highest atom under the layer alone. Atoms count as bonded within 1.22 times the sum of their covalent radii plus 0.1 Å, and hollows of different stacking aren't told apart. Wavenumbers are with the slab held still, so by the reduced mass the stretch of a bond to one of its atoms is too low, by up to about half where that atom is much the lighter. The layer is held still too, so the stretch of a heavy atom's bond to one of its light atoms can be several times too low. The layer's copies are spectators, and whatever the equation names is added to them. Every structure has that same count, which stay whole on the slab but are arranged anew, and its energy is taken against the layer alone, as its own search arranged it, which needn't be the lowest way. What is added can squeeze the spectators into the rest of a small cell, which can cost more than on a wide face at this coverage. Only a metal atom that is added, bare or in a complex, may bond to spectators, and not if one of its ligands is their like. Any other bond to one counts as another species, and so as another step. Whether such a layer would form, or last at a process's temperature, isn't tested here.", "the_layer_alone_in_rev-vdW-DF2": {"copies_by_their_bonds": {"N to 1 Si; O to 1 Si": 2, "O to 1 Si": 2}}, "known_errors": ["Against 9 binding energies of H, O and small molecules on Ru, Rh and Ir, derived from measurements, the mean absolute error was 0.33 eV (29% of the mean size) in rev-vdW-DF2, 0.49 (43%) in r²SCAN+rVV10, 0.33 (29%) in optB88-vdW and 0.29 (25%) in RPBE. In rev-vdW-DF2, all of them were too strong. RPBE's error is mostly that of NH₃ and two alkanes, which it binds too weakly or not at all. In rev-vdW-DF2, 7 differences between them of over 0.2 eV (0.61 on average) were 25% off, and 100% had the right sign. So rev-vdW-DF2 missed our pass mark (0.2 eV and 25%, with differences under 50% off and 85% right in sign). Trends between faces are barely tested. No measured case had a halogen, a precursor or a large ligand, or was on Mo or a compound.", "That check is of clean faces. Among spectators only two values were checked, water's binding among O on Ru and CO's barrier to burning among O on Rh (with 0.44 of a layer, against the measured 0.5), and the mean absolute error was 0.18 eV (20% of the mean size) in rev-vdW-DF2, 0.33 (37%) in r²SCAN+rVV10, 0.18 (21%) in optB88-vdW and 0.27 (30%) in RPBE. These are too few for a pass.", "A lower arrangement may exist. A fragment that is no step's reactant has seldom had such a start.", "Of 161 random states and tops on covered faces, a search twice as long from another seed found one lower by over 0.1 eV for 29 (18%), by 1.12 eV at most, and only a higher one for 25. It found one for 1 of the 2 that had none.", "In 14 random cases with no spin in the narrower cells, VASP's r²SCAN+rVV10 gave the saddles' heights over their two ends within 0.008 eV of this program's on average (1.0% of their mean size), and 0.04 eV at worst."], "search": "The learned potential PET-MAD relaxed 56 starts, and then 32 changes to the lowest. The starts brought the free molecule down onto the layer or into a hole in it, or took its poses from the clean face, so a lower form may lie behind a barrier. Some were set aside, as it bonded to a spectator (1 start). Another learned potential relaxed the lowest again. DFT relaxed 5 of the proposed structures.", "reaction": "SiH3Cl(g) → SiH3Cl*", "its_energy_eV": {"covered": {"rev-vdW-DF2": -0.51, "r²SCAN+rVV10": -0.55, "optB88-vdW": -0.65, "RPBE": 0.54, "range": "1.19 eV, 212% of their mean size (0.14 eV without RPBE)", "signs": "differ, but only by RPBE's"}, "clean": {"rev-vdW-DF2": -0.29, "r²SCAN+rVV10": -0.3, "optB88-vdW": -0.36, "RPBE": 0.15}}, "rise_from_the_clean_face_eV": {"rev-vdW-DF2": -0.22, "r²SCAN+rVV10": -0.26, "optB88-vdW": -0.29, "RPBE": 0.4, "range": "0.69 eV, 236% of their mean size (0.07 eV without RPBE)", "signs": "differ, but only by RPBE's"}, "in_rev-vdW-DF2": {"bonded": "it lies clear of the slab", "bonded_on_the_clean_face": "no bond to the slab", "bonds_to_the_slab_Å": "none, and the nearest contact is 2.95 Å", "own_bonds_Å": {"Si1–H2": 1.48, "Si1–H3": 1.48, "Si1–H4": 1.48, "Si1–Cl5": 2.1}, "bader_charge_e": -0.07, "bader_charges_e": {"Si1": 2.65, "H2": -0.65, "H3": -0.66, "H4": -0.65, "Cl5": -0.77}, "work_function_eV": {"the_layer_alone": 3.31, "with_it": 3.56}, "wavenumbers_cm-1": "32 45 63 91 131 214 472 632 651 824 870 914 2185 2211 2227", "to_the_nearest_spectators_Å": ["H3–H(l) 2.13", "H4–H(l) 2.29", "Si1–H(l) 2.93"], "structure_Å": "Si1 0.00 0.00 2.99; H2 -0.36 1.37 2.55; H3 -1.13 -0.92 2.76; H4 1.27 -0.49 2.40; Cl5 0.29 0.08 5.07; H(l) -3.11 -1.59 2.33; H(l) 3.27 -1.59 2.59; H(l) -2.80 0.33 3.77"}, "notes": ["Some of the clean face's values are from a cell of another width."], "doubts": ["Some of these results are doubtful; see the notes after them."], "notes_on_the_results": {"doubts": ["In rev-vdW-DF2 2 of 5 starts of SiH3Cl* didn't stay as they were. The lowest of those bonded to a spectator, or changed or pushed off one, 0.01 eV below the given state, which may be short-lived."]}, "run_times": ["a search for a fragment's layers with the learned potential PET-MAD (315 atoms): 14,508 s on 16 vCPUs (AMD EPYC).", "anneals by molecular dynamics, and relaxations with a learned potential, and not DFT (220 atoms): 172 s on one shared H100.", "relaxations with a learned potential, and not DFT, 2 runs (220 to 225 atoms): 2 s each on one shared H100.", "rev-vdW-DF2 relaxation of a slab in our DFT code, 9 runs (220 to 225 atoms): 293 to 1,021 s each on 16 vCPUs (AMD EPYC, Intel Xeon).", "rev-vdW-DF2 single point on a slab in our DFT code, with a search for lower electronic states, 3 runs (220 to 225 atoms): 82 to 1,087 s each on 16 vCPUs (AMD EPYC).", "a search for a fragment's poses with the learned potential PET-MAD (149 atoms): 400 s on 16 vCPUs (AMD EPYC).", "a search for a fragment's poses among spectators with the learned potential PET-MAD, 2 runs (225 atoms): 1,394 to 2,023 s each on 16 vCPUs (AMD EPYC).", "r²SCAN+rVV10 single point on a slab in our DFT code, with a search for lower electronic states, 2 runs (220 to 225 atoms): 431 to 509 s each on 16 vCPUs (AMD EPYC).", "optB88-vdW single point on a slab in our DFT code, with a search for lower electronic states, 2 runs (220 to 225 atoms): 98 to 121 s each on 16 vCPUs (AMD EPYC).", "RPBE single point on a slab in our DFT code, with a search for lower electronic states, 2 runs (220 to 225 atoms): 69 to 83 s each on 16 vCPUs (AMD EPYC).", "rev-vdW-DF2 force constants of an adsorbate by finite differences in our DFT code (225 atoms): 1,004 s on 16 vCPUs (AMD EPYC)."]}